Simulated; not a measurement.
{"title": "On fluorinated wurtzite ZnO(10-10), with 11.9 F per nm², one Zn atom takes 2 PMe₃", "sort": "ligand addition", "process": "A model of a step in thermal atomic layer etching. Materials and reagents are varied systematically, so this pair needn't be a known or workable etch.", "surface": "fluorinated wurtzite ZnO(10-10), with 11.9 F per nm². The reacting atom is one of the top Zn atoms, chosen for its bonds to F. It starts with 4 F and 1 O as neighbours, of which no F is terminal.", "notation": "Each energy is that of its equation's right side less the left, so it's negative where energy is released. What isn't in square brackets is a gas. PMe₃ is trimethylphosphine.", "series": [{"series": "On fluorides and fluorinated surfaces, a metal atom takes 2 PMe₃", "what_changes": "the surface", "here": "fluorinated wurtzite ZnO(10-10), with 11.9 F per nm²"}, {"series": "On fluorinated wurtzite ZnO(10-10), with 11.9 F per nm², one Zn atom takes 2 of a neutral base", "what_changes": "the ligand", "here": "PMe₃"}, {"series": "On fluorinated wurtzite ZnO(10-10), with 11.9 F per nm², one Zn atom takes one PMe₃ after another", "what_changes": "their number", "here": 2}], "method": {"slab": "The slab was cut from the bulk crystal, with 4 bilayers, of which the lowest 2 are held. Some of the top layer's O were each exchanged for two F, at places that were sought with the learned potential PET-MAD and ranked in r²SCAN+rVV10. That layer is an oxyfluoride, with about a quarter of the F below the surface. Its back has the same ending, which is held too. For this record DFT relaxed all but the 72 held atoms of the slab's 144 (Zn₆₄O₄₈F₃₂), in a periodic cell of 12.23 by 12.23 Å at 116° (1.34 nm²) that is 32.5 Å high.", "dft": "Plane-wave PAW DFT in our DFT code, with a cutoff of 570 eV (around which the plane waves fade out), the Γ point alone, Gaussian smearing of 0.02 eV and a dipole correction. Each gas is one molecule in a box, at the same cutoff. Structures were converged on r²SCAN+rVV10's own forces, to 0.03 eV/Å unless a doubt says otherwise, by our optimiser, in which a learned potential only chooses the next point. Each energy is then a single point with a search for lower electronic states, magnetic ones included. The values in HSE06-D3(BJ), rev-vdW-DF2, RPBE and ωB97M-V are such single points on r²SCAN+rVV10's structures, and not those methods' own minima or saddles. RPBE has no dispersion term, so can put a state that dispersion binds, as it does a large adsorbed molecule, far too high.", "search": "Each changed surface was searched with the potential PET-MAD-S 1.6, learned from r²SCAN without spin, with D3(BJ) added, in 144 to 624 relaxations from random starts, short hot dynamics, ligands placed anew and hops of anions. Only forms in which every ligand is whole and bonded to the reacting atom, and no other metal atom has moved by over 1.6 Å, were counted. Those counts include a deeper search, from new starts and with more moves of anions, for the surface with 2 PMe₃ on its Zn atom and the surface without its Zn atom and 2 F. The vacancy was also searched without the limit on moves, which gained 0.1 eV at most. More starts were then made from these states' forms and their relatives' (with other ligands, or more or fewer, on this slab or a like one), and most were first relaxed and ranked with a second learned potential. Such a start led DFT to the given form of [the surface with 1 PMe₃ on its Zn atom] and [the surface with 2 PMe₃ on its Zn atom]. This record's counts and times leave out that ranking, and the starts that weren't kept. Molecules' shapes and spins were searched with the learned potential OrbMol-v2. DFT relaxed the lowest one or few of each, and its own lowest is given. A lower form may exist."}, "known_errors": ["This sort of step hasn't been checked against measurements on surfaces.", "A search with twice the effort and another seed led DFT to a form of one of the changed surfaces over 0.1 eV lower in 11 of 46 repeated cases (by up to 1.33 eV). Those repeats were made without any deeper search. On halides, slabs with 1.5 to 2.1 times the atoms changed 12 cases' energies by 0.076 eV on average (2.1% of their mean size), and by at most 0.22. VASP, on the same structures and where it found the same total moments, changed 26 cases' energies by 0.035 eV on average (1.3% of their mean size), and by at most 0.18. A finer k-mesh changed 24 cases' energies by 0.007 eV on average (0.2% of their mean size), and by at most 0.08.", "With two or more ligands on the atom, one search alone can miss a far lower form. ", "Molecules and crystals passed our check of the changes between like cases, against measured or tabulated enthalpies, which include the vibrations that these energies lack. r²SCAN+rVV10's mean errors, with their shares of the enthalpies' mean size, were 0.17 eV (5%) for 19 sublimations of halides, 0.10 eV (9%) for 13 gaseous dimers and adducts, 0.31 eV (33%) for 9 gas reactions that each exchange two to four F for Cl (half of it from InF₃ alone) and 0.33 eV (35%) for 4 reactions that form gaseous acetylacetonates. In the first two groups its values mostly lie above the enthalpies. On r²SCAN+rVV10's structures the four shares were 4, 8, 50 and 52% in HSE06-D3(BJ); 11, 10, 39 and 46% in rev-vdW-DF2; 43, 42, 41 and 53% in RPBE; 4, 5, 35 and 24% in ωB97M-V.", "Energies are electronic ones, extrapolated to no smearing, with no zero-point, thermal or entropy terms and no spin–orbit coupling. They hold for this slab and coverage, and the slab's size wasn't varied for this case.", "These are differences between minima. No barrier was calculated, nor any decomposition of the ligands, and each gas is the one written molecule, though some would condense or form larger ones."], "values": [{"quantity": "energy to take up the last ligand", "definition": "[the surface with 1 PMe₃ on its Zn atom] + PMe₃ → [the surface with 2 PMe₃ on its Zn atom]", "eV": {"r²SCAN+rVV10": -1.27, "HSE06-D3(BJ)": -1.29, "rev-vdW-DF2": -1.11, "ωB97M-V": -1.18}}, {"quantity": "energy for the atom to leave with its ligands", "definition": "[the surface with 2 PMe₃ on its Zn atom] → [the surface without its Zn atom and 2 F] + ZnF₂(PMe₃)₂", "eV": {"r²SCAN+rVV10": 4.04, "HSE06-D3(BJ)": 3.79, "rev-vdW-DF2": 3.27, "ωB97M-V": 4.01}}, {"quantity": "energy for the atom to leave as its plain halide", "definition": "[the starting surface] → [the surface without its Zn atom and 2 F] + ZnF₂", "eV": {"r²SCAN+rVV10": 2.76, "HSE06-D3(BJ)": 2.6, "rev-vdW-DF2": 2.21, "RPBE": 1.41, "ωB97M-V": 2.68}, "agreement": "The 4 methods with dispersion agree on the sign, and span 0.55 eV, or 20% of r²SCAN+rVV10's value. RPBE, without dispersion, has the same sign as r²SCAN+rVV10."}, {"quantity": "energy of the whole removal from this site", "definition": "[the starting surface] + 2 PMe₃ → [the surface without its Zn atom and 2 F] + ZnF₂(PMe₃)₂", "eV": {"r²SCAN+rVV10": 0.64, "HSE06-D3(BJ)": 0.64, "rev-vdW-DF2": 0.47, "RPBE": 0.21, "ωB97M-V": 0.84}, "agreement": "The 4 methods with dispersion agree on the sign, and span 0.37 eV, or 58% of r²SCAN+rVV10's value. RPBE, without dispersion, has the same sign as r²SCAN+rVV10."}], "notes": ["With 1 PMe₃, 1 of the surface's own O has changed site. That state's energy includes this, on which the methods can differ much.", "With 1 PMe₃, the Zn atom has moved 4.6 Å from its site, and is already partly removed.", "In the search for the surface with 2 PMe₃ on its Zn atom, the learned potential met a form 0.49 eV below the given one, in which a ligand was no longer bonded to the reacting atom, and which DFT didn't calculate. That form was passed over, so the state may be metastable.", "With 2 PMe₃, 1 of the surface's own O has changed site. That state's energy includes this, on which the methods can differ much.", "With 2 PMe₃, the Zn atom has moved 4.2 Å from its site, and is already partly removed.", "Around the vacancy, 1 of the surface's own O has changed site. That state's energy includes this, on which the methods can differ much."], "states": {"about": "All of these are r²SCAN+rVV10's, unless a key names another method. An atom's number is its place in the cell, and a bonded neighbour is any atom within about 1.3 times the sum of the covalent radii. A slab's gap and edges are those of the whole thin slab at its k-points, surface states and underside included, so they aren't the material's own. Where a molecule has no bound empty level, its LUMO is a state of its box. The dipole is the whole cell's, and is positive where its positive end is on top. Numbers differ from state to state. Positions are those of the reacting atom, its ligands and their bonded neighbours, or of the atoms around a vacancy, with the vacuum along +z.", "each": [{"state": "the starting surface", "formula": "Zn₆₄O₄₈F₃₂", "bonded_neighbours_Å": {"Zn131": "F139 1.92, F144 1.94, F122 2.08, F107 2.23, O117 2.01"}, "bonds_that_tie_it_to_the_surface_Å": {"Zn131": [1.92, 1.94, 2.01, 2.08, 2.23]}, "bader_charges_e": {"Zn131": 1.46}, "gap_eV": {"r²SCAN+rVV10": 1.79, "HSE06-D3(BJ)": 3.08}, "band_edges_from_the_vacuum_eV": {"r²SCAN+rVV10": {"highest_filled": -7.93, "lowest_empty": -6.14}, "HSE06-D3(BJ)": {"highest_filled": -8.88, "lowest_empty": -5.8}}, "dipole_e_Å": -0.04, "positions_Å": "F107 -1.09 4.79 15.83; O117 0.61 7.13 16.27; F122 1.87 4.48 16.88; Zn131 0.19 5.58 17.47; F139 -0.90 4.21 18.26; F144 0.99 6.71 18.82"}, {"state": "the surface with 1 PMe₃ on its Zn atom", "formula": "Zn₆₄PC₃H₉O₄₈F₃₂", "other_starts_relaxed_by_dft_lie_higher_by_eV": [0.64, 0.69, 0.74, 0.75], "bonded_neighbours_Å": {"Zn131": "O126 1.93, F144 1.96, F138 2.09, P145 2.25"}, "bonds_that_tie_it_to_the_surface_Å": {"Zn131": [1.93, 1.96, 2.09]}, "ligands'_bonds_to_metal_atoms_Å": ["PMe₃: P145–Zn131 2.25"], "rise_from_its_starting_place_Å": 1.3, "bader_charges_e": {"Zn131": 1.16, "P145": 1.85, "sum over the ligands": 0.43}, "gap_eV": {"r²SCAN+rVV10": 1.83, "HSE06-D3(BJ)": 3.13}, "dipole_e_Å": 1.59}, {"state": "the surface with 2 PMe₃ on its Zn atom", "formula": "Zn₆₄P₂C₆H₁₈O₄₈F₃₂", "other_starts_relaxed_by_dft_lie_higher_by_eV": [0.31, 0.32, 0.34, 0.78, 0.95, 0.97], "bonded_neighbours_Å": {"Zn131": "F139 1.96, O127 1.97, P158 2.35, P145 2.39"}, "bonds_that_tie_it_to_the_surface_Å": {"Zn131": [1.96, 1.97]}, "ligands'_bonds_to_metal_atoms_Å": ["PMe₃: P145–Zn131 2.39", "PMe₃: P158–Zn131 2.35"], "rise_from_its_starting_place_Å": 1.59, "bader_charges_e": {"Zn131": 1.02, "P145": 1.75, "P158": 1.78, "sum over the ligands": 0.63}, "gap_eV": {"r²SCAN+rVV10": 1.84, "HSE06-D3(BJ)": 3.13}, "band_edges_from_the_vacuum_eV": {"r²SCAN+rVV10": {"highest_filled": -5.4, "lowest_empty": -3.57}, "HSE06-D3(BJ)": {"highest_filled": -6.32, "lowest_empty": -3.19}}, "dipole_e_Å": 1.88, "positions_Å": "O127 -4.13 4.52 17.20; Zn131 -3.54 4.32 19.06; F139 -1.67 3.87 18.66; P145 -2.70 6.15 20.35; C146 -3.76 7.40 21.14; C147 -1.34 7.09 19.59; C148 -1.87 5.35 21.76; H149 -4.17 8.06 20.38; H150 -3.17 8.00 21.84; H151 -4.58 6.91 21.67; H152 -1.74 7.91 19.01; H153 -0.69 7.49 20.38; H154 -0.76 6.42 18.95; H155 -2.60 4.88 22.42; H156 -1.18 4.59 21.39; H157 -1.31 6.09 22.34; P158 -4.54 2.76 20.51; C159 -5.57 1.37 19.98; C160 -5.61 3.67 21.66; C161 -3.31 1.95 21.57; H162 -6.42 1.72 19.39; H163 -5.94 0.87 20.88; H164 -4.98 0.65 19.41; H165 -5.05 4.46 22.16; H166 -6.42 4.12 21.08; H167 -6.03 3.00 22.41; H168 -3.82 1.35 22.34; H169 -2.66 2.68 22.06; H170 -2.70 1.30 20.94"}, {"state": "PMe₃", "formula": "PC₃H₉", "bader_charges_e": {"P1": 1.6}}, {"state": "the surface without its Zn atom and 2 F", "formula": "Zn₆₃O₄₈F₃₀", "other_starts_relaxed_by_dft_lie_higher_by_eV": [0.12, 0.54, 0.57], "bonded_neighbours_Å": {"F141": "Zn113 2.04, Zn101 2.05, Zn132 2.16", "F122": "Zn110 1.92, Zn115 1.98", "Zn113": "O126 1.84, O97 1.94, F124 1.99, F141 2.04", "Zn112": "O127 1.84, O95 1.94, F124 1.99, F106 2.04", "Zn101": "O99 1.93, O79 1.94, O76 1.96, F141 2.05", "Zn135": "O128 1.86, O120 1.96, F139 1.93, F106 2.23", "Zn91": "O78 1.94, O96 1.94, O76 1.95, F106 2.04", "O117": "Zn90 1.93, Zn109 1.94, Zn132 1.97, Zn130 2.05"}, "gap_eV": {"r²SCAN+rVV10": 1.8, "HSE06-D3(BJ)": 3.09}, "dipole_e_Å": 0.03, "positions_Å": "Zn91 -0.54 4.08 14.19; Zn101 1.22 6.85 14.25; Zn112 -2.98 5.39 16.13; Zn113 -1.09 8.41 16.19; O117 2.30 10.07 16.04; F122 2.46 4.15 17.10; Zn135 -1.55 2.36 17.23; F141 0.70 7.43 16.14"}, {"state": "ZnF₂(PMe₃)₂", "formula": "ZnP₂C₆H₁₈F₂", "bonded_neighbours_Å": {"Zn1": "F3 1.87, F2 1.87, P4 2.34, P17 2.34"}, "bader_charges_e": {"Zn1": 1.1, "F2": -0.79, "F3": -0.79, "P4": 1.76, "P17": 1.76}, "homo_lumo_gap_eV": {"r²SCAN+rVV10": 5.27, "HSE06-D3(BJ)": 5.81}, "positions_Å": "Zn1 8.32 10.71 8.95; F2 7.61 11.22 7.31; F3 7.28 10.71 10.50; P4 9.61 12.45 9.82; C5 10.06 12.17 11.56; C6 8.39 13.79 9.90; C7 11.08 13.24 9.09; H8 9.18 11.73 12.04; H9 10.34 13.09 12.06; H10 10.88 11.46 11.63; H11 7.52 13.39 10.43; H12 8.78 14.66 10.42; H13 8.08 14.05 8.89; H14 11.92 12.54 9.08; H15 10.86 13.51 8.05; H16 11.37 14.13 9.64; P17 8.55 8.53 8.16; C18 9.26 8.48 6.49; C19 6.82 8.06 7.90; C20 9.28 7.09 9.01; H21 8.81 9.31 5.93; H22 9.05 7.54 5.99; H23 10.34 8.64 6.53; H24 6.73 7.10 7.40; H25 6.36 8.85 7.31; H26 6.31 8.02 8.87; H27 8.84 7.00 10.01; H28 9.10 6.17 8.46; H29 10.36 7.23 9.13"}, {"state": "ZnF₂", "formula": "ZnF₂", "bonded_neighbours_Å": {"Zn1": "F3 1.71, F2 1.71"}, "bader_charges_e": {"Zn1": 1.36, "F3": -0.68}}]}, "run_times": ["r²SCAN+rVV10 relaxation in our DFT code, with the learned potential PET-MAD choosing the steps, 20 runs (141 to 170 atoms): 41 to 258 s each on 16 vCPUs (AMD EPYC, AMD EPYC 9755, Intel Xeon, Intel Xeon 6975P-C).", "r²SCAN+rVV10 single point in our DFT code, with a search for lower electronic states, 20 runs (141 to 170 atoms): 67 to 330 s each on 16 vCPUs (AMD EPYC, AMD EPYC 9755, Intel Xeon, Intel Xeon 6975P-C).", "search for low forms with the learned potential PET-MAD and D3(BJ), 8 runs (141 to 170 atoms): 1,570 to 7,372 s each on 16 vCPUs (AMD EPYC).", "search for low forms with the learned potential PET-MAD and D3(BJ) (144 atoms): 1,918 s on 32 vCPUs (AMD EPYC).", "rev-vdW-DF2 single point in our DFT code, with a search for lower electronic states, 5 runs (141 to 170 atoms): 48 to 170 s each on 16 vCPUs (AMD EPYC, AMD EPYC 9755, Intel Xeon 6975P-C).", "RPBE single point in our DFT code, with a search for lower electronic states, 5 runs (141 to 170 atoms): 33 to 115 s each on 16 vCPUs (AMD EPYC, AMD EPYC 9755, AMD EPYC 9R45).", "HSE06-D3(BJ) single point in our DFT code, with a search for lower electronic states (144 atoms): 15 s on one H200.", "ωB97M-V single point in our DFT code, with a search for lower electronic states (144 atoms): 29 s on one H200.", "HSE06-D3(BJ) single point in our DFT code, with a search for lower electronic states, 2 runs (157 to 170 atoms): 20 to 22 s each on one H100.", "ωB97M-V single point in our DFT code, with a search for lower electronic states, 2 runs (157 to 170 atoms): 38 to 53 s each on one H100.", "search for a molecule's low forms with the learned potential OrbMol-v2, 3 runs (3 to 29 atoms): 10 to 99 s each on 8 vCPUs (AMD EPYC, Intel Xeon).", "r²SCAN+rVV10 relaxation of a molecule in our DFT code, with the learned potential OrbMol-v2 choosing the steps, 3 runs (3 to 29 atoms): 16 to 89 s each on 16 vCPUs (AMD EPYC).", "r²SCAN+rVV10 single point of a molecule in our DFT code, with a search for lower electronic states, 2 runs (3 to 13 atoms): 30 to 38 s each on 8 vCPUs (AMD EPYC).", "rev-vdW-DF2 single point of a molecule in our DFT code, with a search for lower electronic states, 2 runs (3 to 13 atoms): 16 to 22 s each on 8 vCPUs (AMD EPYC).", "RPBE single point of a molecule in our DFT code, with a search for lower electronic states, 2 runs (3 to 13 atoms): 10 to 13 s each on 8 vCPUs (AMD EPYC).", "HSE06-D3(BJ) single point of a molecule in our DFT code, with a search for lower electronic states, 2 runs (3 to 13 atoms): 22 to 32 s each on 8 vCPUs (AMD EPYC).", "ωB97M-V single point of a molecule in our DFT code, with a search for lower electronic states, 2 runs (3 to 13 atoms): 60 to 83 s each on 8 vCPUs (AMD EPYC).", "HSE06-D3(BJ) single point in our DFT code, with a search for lower electronic states, 2 runs (141 atoms): 345 to 509 s each on 16 vCPUs (AMD EPYC, Intel Xeon).", "ωB97M-V single point in our DFT code, with a search for lower electronic states, 2 runs (141 atoms): 937 to 1,202 s each on 16 vCPUs (AMD EPYC).", "r²SCAN+rVV10 single point of a molecule in our DFT code, with a search for lower electronic states (29 atoms): 68 s on 16 vCPUs (AMD EPYC).", "rev-vdW-DF2 single point of a molecule in our DFT code, with a search for lower electronic states (29 atoms): 56 s on 16 vCPUs (AMD EPYC).", "RPBE single point of a molecule in our DFT code, with a search for lower electronic states (29 atoms): 31 s on 16 vCPUs (AMD EPYC).", "HSE06-D3(BJ) single point of a molecule in our DFT code, with a search for lower electronic states (29 atoms): 18 s on one H200.", "ωB97M-V single point of a molecule in our DFT code, with a search for lower electronic states (29 atoms): 36 s on one H200."]}